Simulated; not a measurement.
{"formula": "Ag2SiS3", "space_group": "P2_1/c", "property": "core-level binding energy in X-ray photoemission", "of": {"line": "Ag 3d5/2"}, "method": {"name": "HSE06 without the valence electrons' spin–orbit coupling, with a core electron taken out of one atom in a supercell of 48 atoms, and the valence electrons relaxed (ΔSCF)", "program": "dft", "known_error": "In our tests without moments, this calculation in HSE06 put 15 measured lines of elements past Ti too low by 0.4 to 2.8 eV, so only differences between one element's crystals should be set against measurements."}, "notes": ["The hole leaves the supercell charged. The DFT code adds 0.34 eV for its periodic images, with the electrons' permittivity of 5.6 to 5.9 that it gives in r²SCAN.", "Counted from the valence band's top, an energy tells as much of that top as of the atom's charge, and a spectrum that is counted from the Fermi level would lie higher.", "The sites of Ag are numbered as the structure lists them, and a value without a site is the mean over its atoms.", "The energies are the calculation's own, with no measured line to set their scale. In the supercell, the DFT code's search for a lower state of the electrons was off. Satellites, vibrations and surfaces are left out.", "The remaining notes are on the crystal's structure and ground state.", "r²SCAN puts Cu's and Ag's filled d levels too high, so such a compound's gap is typically 0.6 to 1.1 eV too narrow, and can close."], "caution": "The crystal's structure or ground state is in some doubt; see the notes after the results.", "structure": {"cell": {"a": 6.642, "b": 6.657, "c": 13.241, "beta": 118.19}, "sites": [["Ag", "4e", 0.0089, 0.1092, 0.3931], ["Ag", "4e", 0.2559, 0.5299, 0.7522], ["Si", "4e", 0.3447, 0.6547, 0.4995], ["S", "4e", 0.0589, 0.7499, 0.3485], ["S", "4e", 0.3478, 0.1705, 0.0199], ["S", "4e", 0.391, 0.7035, 0.1501]], "relaxed_in": "r²SCAN", "starting_structure": "a calculated one from the Materials Project"}, "values": {"binding_energy_from_the_valence_band_top_eV": 365.07, "binding_energy_from_the_valence_band_top_by_site_eV": {"Ag1": 365.19, "Ag2": 364.96}, "counted_from": "the valence band's top"}, "ground_state": {"method": "r²SCAN", "program": "dft", "energy_above_hull_meV_per_atom": 3, "magnetic_order": "none"}, "notes_on_the_results": {"notes": ["The same calculation in plain r²SCAN gives a mean of 367.77 eV. Part of that difference is the core's own, and alike in all of the element's crystals.", "The remaining notes are on the crystal's structure and ground state.", "Learned potentials relaxed some other structures of this formula and put them higher, and DFT didn't calculate them, so one may still be lower."]}, "run_times": {"this_property": ["HSE06 single point (24 atoms, 16 k-points): 2.1 min on 16 vCPUs (AMD EPYC).", "r²SCAN DFPT permittivity and Born charges with their ground state (24 atoms, 36 k-points, 256-point k-mesh for the field's response in a reduced basis): 7.1 min on 16 vCPUs (AMD EPYC).", "pydefect, image-charge correction: 2 s on 4 vCPUs (Intel Xeon).", "HSE06 ΔSCF core-level binding energy from a ground state and a spin-polarised core-hole run, 2 runs (48 atoms, 8 k-points): 28 to 35 min each on 32 vCPUs (AMD EPYC).", "r²SCAN single point (24 atoms, 16 k-points): 9 s on 4 vCPUs (AMD EPYC).", "r²SCAN ΔSCF core-level binding energy from a ground state and a spin-polarised core-hole run, 2 runs (48 atoms, 8 k-points): 47 to 80 s each on 16 vCPUs (AMD EPYC).", "Together these used 36 vCPU-hours."]}}